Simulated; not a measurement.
{"film": "porous organosilicate glass (SiCOH) with two methyl groups to three Si", "guest": "Li", "charge": "0", "method": "Plane-wave PAW DFT in our DFT code, at Γ, in fixed periodic cells with one added atom of the guest. Many starts were proposed by a learned potential, and r²SCAN found every structure here, with a cutoff of 330 eV, coarse grids and a held total spin. Energies are single points at those structures, with a free spin and the program's search for lower electronic states, in r²SCAN, r²SCAN+rVV10 and PBEsol at 570 eV, and in HSE06 and DD-PBE0 at 510 eV. (The cutoffs are smooth, and the program's warnings quote their upper ends, 10% higher.) Another method may prefer another site, spin or path than r²SCAN's. DD-PBE0 is PBE0 with 1/ε∞ of exact exchange, here 0.54. A full shell with a wide gap was tested for a magnetic state only in r²SCAN. There is no spin–orbit coupling, and no thermal or zero-point term. A cell's highest filled and lowest empty Kohn–Sham levels are given where they lie at the guest, shifted for its images, which can put them outside the gap.", "cells": "The film is modelled by 5 periodic cells, with no surface, which were chosen from 12 for a low energy and a wide gap. Each was built from chosen groups, with no dangling bond, by Wooten, Winer and Weaire's bond switching on our own rough springs, at a chosen 1.12 g/cm³ and around a pore about 1 nm wide, so its chemistry is assumed, and a deposited film has more defects. The learned potential PET-MAD-S 1.6 then relaxed each, with or without a brief anneal, and kept whichever of 50 or more local disturbances lowered it, and r²SCAN+rVV10 relaxed it to zero stress. This record uses 3 of them.", "check_against_measurements": "This film and charge haven't been checked. In the method's main check, which it missed, singly charged ions' barriers in SiO₂ and As₂Se₃ were about a quarter too low. Six looser comparisons were from 56% too low to 31% too high, and four disputed or doubtful measurements were missed by factors of 2 to 9.", "known_errors": "Cells' barriers scatter by a median 21% of their mean. A missed chain leaves a barrier too high, and a missed site too low. Searched twice as hard from another seed, 11 barriers under 2.8 eV moved by a mean of 7% (37% at worst). Higher ones are usually too high: 11 moved by a mean of 12% (39% at worst), mostly downwards. The RPA, at r²SCAN's structures, differed from 113 full shells' barriers by a mean of 4%, and VASP's r²SCAN from 14 barriers by 1%. In cells four times as large, 9 barriers at charge +1 moved by a mean of 1.4%, and 3 other saddles weren't found again. Real films have rarer and deeper traps, and other defects, than a few small cells do.", "film_alone": {"atoms_in_a_cell": {"Si": 27, "C": 18, "O": 45, "H": 54}, "density_g_per_cm3": 1.29, "r²SCAN_permittivity_at_Γ_as_a_median_of_three_cells": {"static": 2.59, "optical": 1.85}, "gap_at_Γ_eV": {"r²SCAN": 6.39, "r²SCAN+rVV10": 6.26, "PBEsol": 5.65, "HSE06": 7.02, "DD-PBE0": 10.24}}, "definitions": "A cell's barrier is the highest top on the lowest chain of hops found that takes the guest from its lowest site to a site at least 10 Å away, and counts from the lowest site. The search, in r²SCAN, pulled the guest from the low sites in many directions, ran elastic bands between some of them, converged the saddles that mattered, and relaxed to both sides of each. The other methods were run only at the first site and r²SCAN's one or two highest tops, so they can miss their own highest. It's that atom's own barrier, with no field and no other defect. The charge is the whole cell's, and the barrier has no correction for its images. The film's strain energy is that of its atoms as they stand, with the guest taken away, over the untouched film. Its lasting change compares the last site with the first, each emptied and relaxed. Two of the film's atoms count as bonded up to 0.33 Å over their covalent radii's sum, unless both are Si, Ge, B or P and they share two or more N, O or C neighbours. A bond is listed as broken or made only if their distance also changes by over 0.5 Å, and a metal's contacts with metals, Si or Ge aren't listed.", "this_charge's_mean_energy_over_the_stablest_at_mid-gap_eV": {"r²SCAN": 2.3, "HSE06": 2.73}, "mean_barrier_eV": {"r²SCAN": 0.44, "r²SCAN+rVV10": 0.43, "PBEsol": 0.4, "HSE06": 0.49, "DD-PBE0": 0.52}, "methods_spread_percent_of_r²SCAN's": 27, "methods_agree_on_the_cells'_order": true, "rates": {"about": "log₁₀ of the rate a second of such a move, from each method's mean barrier, with an assumed prefactor of 10¹³ a second, no field, and the film and the charge unchanged. An error of 0.2 eV is 1.5 powers of ten at 400 °C.", "100 °C": {"r²SCAN": 7.1, "r²SCAN+rVV10": 7.2, "PBEsol": 7.6, "HSE06": 6.4, "DD-PBE0": 6.0, "r²SCAN's_slowest_and_fastest_cells": [6.1, 7.9]}, "400 °C": {"r²SCAN": 9.7, "r²SCAN+rVV10": 9.8, "PBEsol": 10.0, "HSE06": 9.3, "DD-PBE0": 9.1, "r²SCAN's_slowest_and_fastest_cells": [9.2, 10.2]}}, "by_cell": {"cell 1": {"search": "112 pulls and 6 bands met 74 sites and 20 converged saddles, in 6,711 force calls, of which the last 3,891 gained little or nothing.", "barrier_eV": {"r²SCAN": 0.51, "r²SCAN+rVV10": 0.5, "PBEsol": 0.44, "HSE06": 0.53, "DD-PBE0": 0.56}, "r²SCAN": {"lowest_site": {"film's_bonds_changed": "none", "neighbours_Å": "O 2.03, O 2.05", "guest's_Bader_charge_e": 0.33, "cell's_moment_μB": 1.0, "guest's_Hirshfeld_moment_μB": 0.49, "film's_strain_energy_eV": 0.2, "atoms_within_3.6_Å_of_the_guest_xyz": "O -0.67 -0.74 1.77; O 1.56 -1.09 0.76; Si 0.69 -1.63 2.06; H 0.48 2.60 1.27; Si -2.14 -0.63 2.52; Si 3.07 -1.48 0.24; H -3.44 -0.47 0.46"}, "highest_top": {"distance_from_the_lowest_site_Å": 9.4, "film's_bonds_changed_since_then": "none", "neighbours_Å": "O 1.98, O 2.49", "guest's_Bader_charge_e": 0.43, "cell's_moment_μB": 1.0, "guest's_Hirshfeld_moment_μB": 0.41, "film's_strain_energy_eV": 0.31, "atoms_within_3.6_Å_of_the_guest_xyz": "O 1.32 -1.20 0.86; H -0.89 2.15 0.70; O 1.88 -0.61 -1.51; Si 1.85 -1.92 -0.54; H -0.37 -2.63 -1.17; C -0.36 3.05 0.35; H 0.70 2.96 0.61; Si 1.75 -1.34 2.45; H -0.21 -0.15 3.31; O 0.39 2.35 -2.35; C 0.60 -3.13 -1.10"}, "hops": [{"top_eV": 0.3, "top_is": "the highest point of a pull or a band, as no saddle converged", "neighbours_at_the_top_Å": "O 2.01", "next_site_eV": 0.02, "neighbours_there_Å": "O 2.02, O 2.04", "guest_moves_Å": 0.4, "film's_largest_move_Å": 0.9}, {"top_eV": 0.47, "neighbours_at_the_top_Å": "O 2.15, O 2.43", "next_site_eV": 0.18, "neighbours_there_Å": "O 2.01, O 2.10", "guest_moves_Å": 4.8, "film's_largest_move_Å": 1.3, "lesser_sites_passed": 2}, {"top_eV": 0.36, "top_is": "a site with next to no barrier beside it", "neighbours_at_the_top_Å": "O 2.17, O 2.22", "next_site_eV": 0.2, "neighbours_there_Å": "O 1.95", "guest_moves_Å": 4.3, "film's_largest_move_Å": 1.0, "lesser_sites_passed": 1}, {"top_eV": 0.51, "neighbours_at_the_top_Å": "O 1.98, O 2.49", "next_site_eV": 0.23, "neighbours_there_Å": "O 1.96, O 2.03", "guest_moves_Å": 4.0, "film's_largest_move_Å": 1.3}], "film's_bonds_changed_at_the_end": "none", "lasting_change_in_the_film_eV": 0.0}}, "cell 2": {"search": "123 pulls and 5 bands met 38 sites and 13 converged saddles, in 4,446 force calls, of which the last 3,680 gained little or nothing.", "barrier_eV": {"r²SCAN": 0.42, "r²SCAN+rVV10": 0.4, "PBEsol": 0.39, "HSE06": 0.5, "DD-PBE0": 0.53}, "r²SCAN": {"lowest_site": {"film's_bonds_changed": "none", "neighbours_Å": "O 2.06, O 2.08", "guest's_Bader_charge_e": 0.27, "cell's_moment_μB": 1.0, "guest's_Hirshfeld_moment_μB": 0.57, "highest_filled_level": {"over_the_film's_valence_edge_eV": 5.44, "share_on_the_guest": 0.51}, "film's_strain_energy_eV": 0.21, "atoms_within_3.6_Å_of_the_guest_xyz": "O -1.27 0.73 -1.45; O 0.40 -1.07 -1.74; Si -0.71 -0.25 -2.64; Si 1.05 -2.57 -1.76; Si -1.89 2.25 -1.47; O 0.35 -3.35 -0.54"}, "highest_top": {"distance_from_the_lowest_site_Å": 5.9, "film's_bonds_changed_since_then": "none", "neighbours_Å": "O 2.00", "guest's_Bader_charge_e": 0.38, "cell's_moment_μB": 1.0, "guest's_Hirshfeld_moment_μB": 0.45, "film's_strain_energy_eV": 0.19, "atoms_within_3.6_Å_of_the_guest_xyz": "O -1.46 0.81 1.09; H -2.09 -0.67 -1.52; O 0.03 2.82 0.59; Si -0.82 2.14 1.79; H 1.85 -2.11 -0.87; Si -2.95 0.26 0.61; C -2.88 0.02 -1.22; H -2.69 0.97 -1.71; O 0.17 1.68 2.97; O 2.56 2.24 0.88"}, "hops": [{"top_eV": 0.2, "neighbours_at_the_top_Å": "O 2.13, O 2.39", "next_site_eV": 0.06, "neighbours_there_Å": "O 2.02, O 2.14", "guest_moves_Å": 3.4, "film's_largest_move_Å": 0.3}, {"top_eV": 0.42, "neighbours_at_the_top_Å": "O 2.00", "next_site_eV": 0.13, "neighbours_there_Å": "O 2.02, O 2.13", "guest_moves_Å": 5.7, "film's_largest_move_Å": 0.6, "lesser_sites_passed": 1}, {"top_eV": 0.31, "neighbours_at_the_top_Å": "O 2.27, O 2.36", "next_site_eV": 0.07, "neighbours_there_Å": "O 1.99, O 2.11", "guest_moves_Å": 5.1, "film's_largest_move_Å": 0.6, "lesser_sites_passed": 2}], "film's_bonds_changed_at_the_end": "none", "lasting_change_in_the_film_eV": 0.0}}, "cell 3": {"search": "147 pulls and 6 bands met 49 sites and 15 converged saddles, in 5,852 force calls, of which the last 3,721 gained little or nothing.", "barrier_eV": {"r²SCAN": 0.38, "r²SCAN+rVV10": 0.39, "PBEsol": 0.38, "HSE06": 0.43, "DD-PBE0": 0.47}, "r²SCAN": {"lowest_site": {"film's_bonds_changed": "none", "neighbours_Å": "O 2.06, O 2.07", "guest's_Bader_charge_e": 0.3, "cell's_moment_μB": 1.0, "guest's_Hirshfeld_moment_μB": 0.54, "highest_filled_level": {"over_the_film's_valence_edge_eV": 5.52, "share_on_the_guest": 0.47}, "film's_strain_energy_eV": 0.18, "atoms_within_3.6_Å_of_the_guest_xyz": "O 0.28 1.85 -0.86; O 0.09 1.35 1.56; Si 0.17 2.67 0.57; Si -0.12 1.01 3.14; Si 0.94 2.19 -2.34; H 1.81 -1.97 -2.08; O 0.96 0.82 -3.18; H 3.37 -0.33 0.67; O 0.59 -0.39 3.42"}, "highest_top": {"distance_from_the_lowest_site_Å": 10.1, "film's_bonds_changed_since_then": "none", "neighbours_Å": "O 2.05", "guest's_Bader_charge_e": 0.25, "cell's_moment_μB": 1.0, "guest's_Hirshfeld_moment_μB": 0.61, "highest_filled_level": {"over_the_film's_valence_edge_eV": 5.34, "share_on_the_guest": 0.54}, "film's_strain_energy_eV": 0.23, "atoms_within_3.6_Å_of_the_guest_xyz": "O 1.33 -0.02 -1.57; O 1.99 1.62 0.23; Si 2.67 0.52 -0.75; H -1.58 0.83 -2.43; H -1.35 -0.91 -2.62; H 2.67 -1.27 0.91; Si 0.72 0.29 -3.08; C -1.10 0.06 -3.05; C 3.41 -0.82 0.24"}, "hops": [{"top_eV": 0.34, "neighbours_at_the_top_Å": "O 2.27, O 2.29", "next_site_eV": 0.01, "neighbours_there_Å": "O 1.99, O 2.10", "guest_moves_Å": 4.6, "film's_largest_move_Å": 0.3}, {"top_eV": 0.36, "neighbours_at_the_top_Å": "O 2.01", "next_site_eV": 0.22, "neighbours_there_Å": "O 1.97", "guest_moves_Å": 6.7, "film's_largest_move_Å": 0.6, "lesser_sites_passed": 3}, {"top_eV": 0.38, "neighbours_at_the_top_Å": "O 2.05", "next_site_eV": 0.0, "neighbours_there_Å": "O 2.06, O 2.07", "guest_moves_Å": 4.9, "film's_largest_move_Å": 0.6, "lesser_sites_passed": 2}], "film's_bonds_changed_at_the_end": "none", "lasting_change_in_the_film_eV": 0.0}}}, "run_times": ["further relaxations at one charge, in r²SCAN at the searches' cutoff, in our DFT code, 3 runs (145 atoms): 98 to 121 s each on one H200.", "a stretch of the search for hops, in r²SCAN at the searches' cutoff, in our DFT code, 3 runs (145 atoms): 888 to 1,286 s each on one H200.", "single points in r²SCAN, with the search for lower states, in our DFT code, 7 runs (144 to 145 atoms): 136 to 603 s each on 8 vCPUs (AMD EPYC).", "single points in r²SCAN, then r²SCAN+rVV10, then PBEsol, with the search for lower states, in our DFT code, 9 runs (145 atoms): 182 to 333 s each on 8 vCPUs (AMD EPYC, Intel Xeon).", "single points in HSE06, then DD-PBE0, with the search for lower states, in our DFT code, 9 runs (145 atoms): 26 to 42 s each on one H200.", "relaxations of the film with the guest taken out, in r²SCAN at the searches' cutoff, in our DFT code, 3 runs (144 atoms): 214 to 253 s each on 4 vCPUs (Intel Xeon)."]}